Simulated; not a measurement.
{"formula": "La2Pd3Ge5", "space_group": "Ibam", "property": "Bader charges", "method": {"name": "r²SCAN, with Bader's analysis of the density", "program": "our DFT code", "known_error": "In our tests on over 100 crystals, our DFT code's and VASP's mean charges of an element differed by 0.01 e in the median, and by about 0.3 e at most, in perchlorates, where our DFT code's match a calculation with all the electrons."}, "notes": ["Sites are numbered by element in the order of the structure's list, and are given only where an element's atoms differ by 0.05 e or more.", "A Bader charge is not an oxidation state: in a salt it's usually smaller, and in an alloy it also counts how the atoms share the space.", "Our own script averages the atoms' charges, and gives any maximum of the density on a bond between two like atoms of a non-metal or metalloid to those atoms.", "Electrons between the atoms, as in an electride, count as an atom's unless the density has a maximum there."], "values": {"mean_charges_e": {"La": 1.56, "Pd": -0.72, "Ge": -0.19}, "charges_of_unlike_sites_e": {"Pd1": -0.57, "Pd2": -0.79, "Ge1": -0.16, "Ge2": -0.15, "Ge3": -0.24}, "mean_basin_volumes_Å3": {"La": 21.8, "Pd": 19.8, "Ge": 18.5}}, "structure": {"cell": {"a": 10.229, "b": 12.24, "c": 6.252}, "sites": [["La", "8j", 0.2332, 0.3712, 0], ["Pd", "4a", 0, 0, 0.25], ["Pd", "8j", 0.1094, 0.6389, 0], ["Ge", "4b", 0.5, 0, 0.25], ["Ge", "8g", 0, 0.2273, 0.25], ["Ge", "8j", 0.1511, 0.1083, 0]], "relaxed_in": "r²SCAN", "starting_structure": "a calculated one from the Open Quantum Materials Database"}, "ground_state": {"method": "r²SCAN", "program": "our DFT code", "energy_above_hull_meV_per_atom": 0, "magnetic_order": "none"}, "run_times": {"this_property": ["Our DFT code, r²SCAN single point with Bader charges (20 atoms, 256 k-points): 25 s on 16 vCPUs (AMD EPYC)."]}}